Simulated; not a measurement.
{"formula": "KVS2", "space_group": "C2/c", "property": "altermagnetism and spin splitting", "method": {"name": "r²SCAN+rVV10", "program": "dft", "known_error": "Its classing of a given order agreed with a second analysis for all 137 antiferromagnets in our tests, so it is as sure as the calculated order and structure."}, "notes": ["The remaining notes are on the crystal's structure and ground state.", "Without a U, the gap in r²SCAN+rVV10 of a compound with moments on an open d shell can be several times too narrow.", "r²SCAN+rVV10 can choose the wrong magnetic order, or give one to a crystal that really has none."], "structure": {"cell": {"a": 12.747, "b": 5.666, "c": 12.885, "beta": 119.28}, "sites": [["K", "8f", 0.1845, 0.113, 0.1045], ["V", "4e", 0, 0.3647, 0.25], ["V", "4e", 0, 0.8798, 0.25], ["S", "8f", 0.036, 0.372, 0.6381], ["S", "8f", 0.1583, 0.1175, 0.3532]], "relaxed_in": "r²SCAN+rVV10", "starting_structure": "a calculated one, made by putting other elements into a structure from the Materials Project or the Crystallography Open Database and relaxing it with the learned potential PET-OMat"}, "values": {"is_altermagnet": false, "largest_spin_moment_within_a_sphere_μB": 1.41}, "ground_state": {"method": "r²SCAN+rVV10", "program": "dft", "energy_above_hull_meV_per_atom": 91, "magnetic_order": "antiferromagnetic"}, "notes_on_the_results": {"notes": ["In the calculated order, spins are opposed in all of the V1–V2 pairs at 2.75 Å and in none at 2.92 Å. An element's sites are numbered as they come in the structure. The real crystal's pattern can be another.", "It isn't an altermagnet, since a translation takes one spin's atoms to the other's, which makes the two spins' bands the same at every k-point. None of the orders that were searched is one.", "The remaining notes are on the crystal's structure and ground state.", "The crystal's relaxation began in space group Fddd with 16 atoms in the primitive cell, and didn't keep that symmetry.", "Another structure of this formula, one built by analogy with a form of KCrS₂, in space group R-3m, lies 56 meV per atom below the crystal."]}}